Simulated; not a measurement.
{"formula": "BaCaZrSnO6", "space_group": "F-43m", "property": "band gap", "method": {"name": "HSE06, without phonons or spin–orbit coupling, but for the values that name the coupling", "program": "dft", "known_error": "In our tests on crystals other than halides to which it gave 4 to 6 eV, HSE06 missed 14 measured band gaps by 0.4 eV on average, nearly always too narrow, and 28 edges of absorption by as much, either way."}, "notes": ["The change that spin–orbit coupling makes to the gap is from HSE06 made self-consistent with it."], "values": {"band_gap_eV": 5.65, "gap_type": "direct", "valence_top_at": "Γ", "conduction_bottom_at": "Γ", "least_direct_gap_eV": 5.65, "band_gap_with_spin_orbit_eV": 5.64, "least_direct_gap_with_spin_orbit_eV": 5.64}, "structure": {"cell": {"a": 8.233}, "sites": [["Ba", "4a", 0, 0, 0], ["Ca", "4b", 0.5, 0.5, 0.5], ["Zr", "4c", 0.25, 0.25, 0.25], ["Sn", "4d", 0.75, 0.75, 0.75], ["O", "24g", 0.5018, 0.25, 0.25]], "relaxed_in": "r²SCAN", "starting_structure": "a calculated one from the Alexandria database"}, "ground_state": {"method": "r²SCAN", "program": "dft", "energy_above_hull_meV_per_atom": 93, "band_gap_eV": 4.82, "band_gap_with_spin_orbit_eV": 4.82, "magnetic_order": "none"}, "run_times": {"this_property": ["HSE06 single point with band energies (10 atoms, 4×4×4 k-mesh, bands at 1 k-point): 11 s on 16 vCPUs (AMD EPYC).", "HSE06 single point (10 atoms, 3×3×3 k-mesh): 7 s on 16 vCPUs (AMD EPYC).", "HSE06+SOC single point (10 atoms, 3×3×3 k-mesh): 25 s on 16 vCPUs (AMD EPYC).", "Together these used 11 vCPU-minutes."]}}